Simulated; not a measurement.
{"formula": "K3LiPa2Se6", "space_group": "C2/m", "property": "magnetic ground state among collinear orders", "method": {"name": "r²SCAN+rVV10", "program": "dft", "known_error": "On compounds of Ce, Yb and the actinides in our tests, it told rightly whether a magnet has a net moment or is an antiferromagnet in 29 of 41, and gave moments to 30 of 43 that have no magnetic order. Its competing phases and elements may have used any of our builds. Put on one zero, their energies agreed within 0.13 meV per atom in nine of ten, but about one magnetic run in fifty ended in another state."}, "notes": ["The moments are spins alone, and a site's is that within a sphere whose radius is about 0.4 of its atom's shortest bond.", "The values with spin–orbit coupling rest on a further run, with no atom moved and the spins started along c. All the others leave it out.", "Few compounds of Pa have been made, so a missing competing phase is likelier than usual.", "A partly filled 5f shell has several states in r²SCAN, and a calculation can end in one that is up to 0.1 eV per atom above the lowest, with another gap and another ranking of the magnetic orders.", "The moments on protactinium are the spins alone, without the orbital moment, which opposes the spin and is usually as large or larger. The real moments on protactinium, and their order, may be quite different, or they may vanish.", "The fillings of the 5f orbitals in these states weren't compared, so some of the difference between them may not be a coupling of the spins.", "r²SCAN puts the filled 5f levels of protactinium too high and the empty ones too low, so the real gap may be much wider than r²SCAN's.", "With spin–orbit coupling a gap in r²SCAN+rVV10 is usually too narrow, so it needn't be nearer the real one than the gap without."], "caution": "Some of these results are doubtful; see the notes after them.", "structure": {"cell": {"a": 7.335, "b": 12.708, "c": 7.897, "beta": 107.92}, "sites": [["K", "2a", 0, 0, 0], ["K", "4g", 0, 0.3389, 0], ["Li", "2d", 0, 0.5, 0.5], ["Pa", "4h", 0, 0.1672, 0.5], ["Se", "4i", 0.2268, 0, 0.7062], ["Se", "8j", 0.2414, 0.3283, 0.7092]], "relaxed_in": "r²SCAN+rVV10", "starting_structure": "a calculated one from the Alexandria database"}, "values": {"magnetic_order": "antiferromagnetic", "kind_of_order_is_decided_in_this_method": true, "net_moment_μB_per_formula_unit": 0.0, "site_moments_μB": {"Pa": [0.98, -0.98]}, "with_spin_orbit": {"sizes_of_spin_moments_μB": {"Pa": 0.89}}, "without_it_on_the_same_k_points": {"sizes_of_spin_moments_μB": {"Pa": 0.98}}, "list_of_orders": [{"order": "spins opposed in all of the Pa–Pa pairs at 4.13 Å, all at 4.29 Å and none at 7.93 Å", "energy_meV_per_magnetic_atom": -127}, {"order": "the ground state's order (spins opposed in all of the Pa–Pa pairs at 4.13 Å, all at 4.29 Å and all at 7.93 Å)", "energy_meV_per_magnetic_atom": -127}, {"order": "spins opposed in half of the Pa–Pa pairs at 4.13 Å, all at 4.29 Å and half at 7.93 Å", "energy_meV_per_magnetic_atom": -125}, {"order": "spins opposed in all of the Pa–Pa pairs at 4.13 Å, none at 4.29 Å and none at 7.93 Å", "energy_meV_per_magnetic_atom": -125}, {"order": "parallel spins", "energy_meV_per_magnetic_atom": 0}]}, "ground_state": {"method": "r²SCAN+rVV10", "program": "dft", "energy_above_hull_meV_per_atom": 1}, "notes_on_the_results": {"notes": ["By their coarse meshes of k-points, the list's energies can be several meV off.", "Spins are opposed in all of the Pa–Pa pairs at 4.23 Å and in all at 4.25 Å. The spins form alternating (010) layers, 2.1 to 4.2 Å apart.", "This is the lowest state found from 11 collinear starts. The list's distances and energies, per Pa, are from rougher runs with fewer k-points, on the structure relaxed from parallel spins. With the two compared states relaxed and with the full k-points, this state lies 149 meV per Pa below parallel spins. The list leaves out further states, from −125 up."]}}